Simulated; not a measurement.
{"formula": "LiAlSi4O10", "space_group": "P2/c", "property": "phonon spectrum", "method": {"name": "harmonic phonons by finite displacements in r²SCAN", "program": "The DFT code for the forces and phonopy 4.13 for the interpolation, with our own scripts for the force constants and sums", "known_error": "In our tests of r²SCAN on insulators without moments, the highest optical frequency at Γ, without any longitudinal shift, was typically 1.3% from the measured one (91 crystals) and the entropy at 298 K 1.2% (62), with nine in ten within about 6 and 4%, but one soft polar mode was 30% too low."}, "notes": ["The force constants are from frozen waves at 8 distinct wavevectors, on a superlattice that is at least 10 Å across.", "The LO–TO splitting is from Born charges and ε∞ found by perturbation theory with r²SCAN.", "The optical frequencies at Γ are without the shift of the longitudinal modes.", "The sums over the modes are given whether or not the crystal survives to each temperature, and leave out anharmonicity and thermal expansion.", "An instability between the calculated wavevectors could be missed, as could a weak one to a uniform strain.", "The Debye temperature is that of a Debye spectrum with the same mean frequency, and can lie far from the usual one, which rests on the sound waves.", "The dispersion's lines are in the reciprocal axes of the conventional cell, and run from Γ up to the wave that doubles the primitive cell. A point with * is interpolated, which is least sure for the lowest branches, and can make a real mode imaginary. At ζ = 0 the longitudinal modes have their shift for that direction. Only the lowest and the highest modes are listed, and … stands for the rest.", "Wavevectors q are in the reciprocal axes of the conventional cell.", "The remaining notes are on the crystal's structure and ground state.", "The gap in r²SCAN is typically 20 to 30% too narrow, by our tests."], "caution": "Some of these results are doubtful; see the notes after them.", "values": {"has_imaginary_modes": null, "highest_frequency_cm-1": 1280, "optical_frequencies_at_gamma_cm-1": [60, 64, 88, 89, 94, 109, 113, 115, 121, 128, 146, 149, 180, 188, 202, 203, 210, 210, 217, 256, 261, 274, 281, 292, 293, 294, 296, 296, 314, 324, 325, 341, 352, 354, 355, 377, 381, 388, 392, 396, 408, 412, 417, 417, 429, 446, 467, 467, 470, 472, 480, 491, 520, 524, 538, 541, 576, 598, 600, 630, 644, 644, 681, 704, 731, 748, 751, 758, 775, 777, 779, 789, 791, 1012, 1017, 1034, 1042, 1060, 1066, 1069, 1071, 1073, 1079, 1088, 1110, 1137, 1157, 1159, 1163, 1174, 1195, 1205, 1213], "highest_longitudinal_frequency_at_gamma_cm-1": 1280, "frequencies_at_zone_boundary_cm-1": {"q = (0, 1/2, 0)": [14, 49, 56, 65, 83, 99, 107, 111, 113, 130, 142, 158, 161, 189, 192, 206, 224, 227, 239, 250, 250, 260, 275, 275, 284, 290, 303, 309, 312, 318, 320, 330, 337, 340, 340, 357, 361, 364, 378, 386, 387, 387, 388, 394, 407, 408, 408, 409, 429, 434, 438, 444, 447, 456, 464, 484, 508, 563, 592, 602, 613, 614, 634, 640, 644, 679, 692, 725, 727, 745, 747, 765, 785, 788, 799, 809, 1020, 1020, 1025, 1028, 1065, 1066, 1082, 1085, 1087, 1088, 1121, 1122, 1160, 1168, 1181, 1185, 1186, 1193, 1199, 1202], "q = (1/2, 0, 1/2)": [23, 23, 38, 38, 71, 71, 95, 95, 103, 103, 141, 141, 150, 150, 175, 175, 181, 181, 212, 212, 222, 222, 249, 249, 267, 267, 295, 295, 303, 303, 323, 323, 324, 324, 342, 342, 368, 368, 370, 370, 387, 387, 388, 388, 414, 414, 421, 421, 462, 462, 464, 464, 486, 486, 510, 510, 548, 548, 559, 559, 592, 592, 657, 657, 668, 668, 717, 717, 741, 741, 766, 766, 777, 777, 786, 786, 1028, 1028, 1036, 1036, 1065, 1065, 1070, 1070, 1081, 1081, 1118, 1118, 1148, 1148, 1163, 1163, 1176, 1176, 1253, 1253], "q = (1/2, 1/2, 0)": [31, 62, 71, 78, 84, 114, 115, 121, 122, 130, 131, 142, 172, 196, 198, 206, 243, 244, 245, 248, 250, 265, 266, 268, 285, 288, 295, 297, 302, 313, 318, 321, 327, 333, 345, 346, 363, 368, 377, 385, 390, 390, 393, 398, 407, 408, 420, 429, 432, 435, 437, 439, 439, 451, 482, 508, 512, 542, 544, 576, 606, 617, 631, 674, 694, 695, 697, 713, 713, 740, 753, 769, 779, 779, 783, 796, 1025, 1025, 1027, 1030, 1062, 1063, 1083, 1083, 1086, 1088, 1118, 1119, 1160, 1165, 1169, 1173, 1186, 1208, 1209, 1218], "q = (0, 1/2, 1/2)": [39, 39, 61, 61, 74, 74, 90, 90, 130, 130, 150, 150, 188, 188, 213, 213, 231, 231, 236, 236, 253, 253, 263, 263, 295, 295, 303, 303, 312, 312, 329, 329, 341, 341, 349, 349, 359, 359, 369, 369, 389, 389, 396, 396, 412, 412, 418, 418, 426, 426, 434, 434, 449, 449, 473, 473, 550, 550, 594, 594, 610, 610, 634, 634, 652, 652, 711, 711, 740, 740, 766, 766, 784, 784, 800, 800, 1020, 1020, 1028, 1028, 1064, 1064, 1084, 1084, 1087, 1087, 1121, 1121, 1167, 1167, 1177, 1177, 1192, 1192, 1200, 1200], "q = (1/2, 1/2, 1/2)": [42, 42, 79, 79, 94, 94, 118, 118, 144, 144, 147, 147, 185, 185, 195, 195, 216, 216, 245, 245, 257, 257, 264, 264, 284, 284, 304, 304, 311, 311, 327, 327, 341, 341, 348, 348, 361, 361, 376, 376, 384, 384, 404, 404, 410, 410, 414, 414, 428, 428, 444, 444, 448, 448, 495, 495, 527, 527, 545, 545, 628, 628, 652, 652, 692, 692, 706, 706, 730, 730, 752, 752, 778, 778, 796, 796, 1026, 1026, 1026, 1026, 1064, 1064, 1084, 1084, 1087, 1087, 1118, 1118, 1164, 1164, 1169, 1169, 1198, 1198, 1213, 1213], "q = (1/2, 0, 0)": [46, 54, 62, 64, 80, 83, 84, 96, 102, 116, 119, 125, 131, 150, 157, 165, 177, 192, 208, 210, 224, 251, 256, 268, 272, 273, 277, 282, 294, 298, 306, 312, 319, 337, 352, 356, 364, 368, 372, 377, 377, 389, 393, 395, 398, 416, 430, 446, 448, 464, 468, 472, 478, 484, 487, 523, 524, 535, 573, 586, 589, 600, 631, 646, 680, 693, 701, 722, 725, 753, 757, 771, 776, 782, 785, 786, 1018, 1019, 1044, 1056, 1062, 1068, 1068, 1071, 1081, 1088, 1110, 1122, 1130, 1156, 1158, 1165, 1167, 1206, 1209, 1279], "q = (0, 0, 1/2)": [54, 54, 59, 59, 73, 73, 75, 75, 102, 102, 132, 132, 137, 137, 153, 153, 181, 181, 212, 212, 239, 239, 253, 253, 270, 270, 279, 279, 299, 299, 313, 313, 325, 325, 344, 344, 358, 358, 382, 382, 395, 395, 398, 398, 415, 415, 441, 441, 460, 460, 468, 468, 485, 485, 508, 508, 536, 536, 559, 559, 589, 589, 645, 645, 666, 666, 710, 710, 754, 754, 773, 773, 778, 778, 789, 789, 1023, 1023, 1044, 1044, 1066, 1066, 1070, 1070, 1075, 1075, 1123, 1123, 1157, 1157, 1174, 1174, 1178, 1178, 1225, 1225]}, "dispersion_cm-1": {"(ζ, 0, 0)": {"ζ = 0": [0, 0, 0, 60, 65, 88, 89, 94, 109, 113, 115, 122, 128, 146, 149, 180, 188, "…", 1164, 1174, 1195, 1213, 1280], "ζ = 1/4*": [39, 53, 53, 61, 74, 82, 88, 97, 110, 114, 117, 122, 131, 142, 159, "…", 1164, 1180, 1188, 1215, 1280], "ζ = 1/2": [46, 54, 62, 64, 80, 83, 84, 96, 102, 116, 119, 125, 131, 150, 157, "…", 1165, 1167, 1206, 1209, 1279]}, "(0, ζ, 0)": {"ζ = 0": [0, 0, 0, 60, 64, 88, 89, 94, 109, 113, 115, 121, 128, 146, 149, 180, 188, "…", 1171, 1195, 1205, 1206, 1218], "ζ = 1/4*": [38, 51, 54, 68, 76, 87, 88, 97, 103, 131, 138, 146, 169, 178, 185, "…", 1173, 1195, 1195, 1202, 1211], "ζ = 1/2": [14, 49, 56, 65, 83, 99, 107, 111, 113, 130, 142, 158, 161, 189, 192, "…", 1185, 1186, 1193, 1199, 1202]}, "(0, 0, ζ)": {"ζ = 0": [0, 0, 0, 60, 65, 88, 89, 94, 109, 113, 115, 121, 128, 146, 149, 180, 188, "…", 1174, 1175, 1195, 1213, 1231], "ζ = 1/4*": [29, 34, 55, 58, 65, 76, 81, 88, 104, 110, 121, 125, 135, 139, 155, "…", 1174, 1175, 1189, 1218, 1229], "ζ = 1/2": [54, 54, 59, 59, 73, 73, 75, 75, 102, 102, 132, 132, 137, 137, 153, 153, 181, 181, 212, 212, 239, 239, 253, 253, 270, 270, 279, 279, 299, 299, "…", 1123, 1123, 1157, 1157, 1174, 1174, 1178, 1178, 1225, 1225]}}, "density_of_states": {"bin_width_cm-1": 100, "percent_of_modes": [7, 10, 12, 15, 13, 6, 6, 10, 0, 0, 10, 8, 2]}, "mean_frequency_cm-1": 539, "mean_frequency_by_element_cm-1": {"Li": 426, "Al": 499, "Si": 612, "O": 526}, "debye_temperature_of_the_mean_frequency_K": 1035, "widest_gap_cm-1": 203, "branch_groups": [{"branches": 76, "range_cm-1": [0, 809], "kinetic_energy_percent": {"O": 59, "Si": 26}}, {"branches": 10, "range_cm-1": [1012, 1088], "kinetic_energy_percent": {"O": 75, "Si": 23}}, {"branches": 10, "range_cm-1": [1109, 1280], "kinetic_energy_percent": {"O": 80, "Si": 19}}], "zero_point_energy_meV_per_atom": 100.3, "vibrational_free_energy_meV_per_atom": {"50 K": 100, "100 K": 99, "200 K": 92, "298 K": 80, "600 K": 13, "1000 K": -126}, "vibrational_entropy_J_per_K_mol_atoms": {"50 K": 1.2, "100 K": 3.7, "200 K": 9.3, "298 K": 14.6, "600 K": 27.5, "1000 K": 38.9}, "isochoric_heat_capacity_J_per_K_mol_atoms": {"50 K": 2.2, "100 K": 5.4, "200 K": 11.3, "298 K": 15.2, "600 K": 21.0, "1000 K": 23.3}, "isochoric_specific_heat_at_298_K_J_per_g_K": 0.795, "mean_on_site_force_constant_N_per_m": {"Li": 85, "Al": 496, "Si": 789, "O": 396}, "rms_displacement_along_one_axis_at_298_K_Å": null, "rms_displacement_along_one_axis_at_0_K_Å": null, "rms_displacement_by_axis_at_298_K_Å": null}, "measured": ["Measured on LiAlSi4O10 (petalite): heat capacity 245.3 J/(mol K) (298 K).", "Measured on LiAlSi4O10 (petalite): heat capacity 62 cal/(mol K) (298 K).", "Measured on LiAlSi4O10 (petalite): standard entropy 233.2 J/(mol K), or 14.57 J/(K·mol of atoms) (298.15 K).", "Measured on LiAlSi4O10 (petalite): standard entropy 233.2 J/(mol K) (298.15 K).", "Measured on LiAlSi4O10 (petalite): standard entropy 14.57 J/(K·mol of atoms) (298.15 K)."], "structure": {"cell": {"a": 7.656, "b": 5.138, "c": 11.794, "beta": 113.05}, "sites": [["Li", "2e", 0, 0.2558, 0.25], ["Al", "2e", 0, 0.7561, 0.25], ["Si", "4g", 0.2891, 0.4836, 0.4981], ["Si", "4g", 0.2891, 0.0135, 0.1477], ["O", "2b", 0.5, 0.5, 0], ["O", "2f", 0.5, 0.9669, 0.25], ["O", "4g", 0.1333, 0.4657, 0.8616], ["O", "4g", 0.1348, 0.0219, 0.7075], ["O", "4g", 0.2522, 0.1927, 0.5368], ["O", "4g", 0.2688, 0.3077, 0.095]], "relaxed_in": "r²SCAN", "starting_structure": "a measured one from the Crystallography Open Database"}, "ground_state": {"method": "r²SCAN", "program": "dft", "energy_above_hull_meV_per_atom": 4, "magnetic_order": "none"}, "notes_on_the_results": {"notes": ["The mode of 14 cm⁻¹ at q = (0, 1/2, 0) is within the calculation's noise of zero, and so might be imaginary.", "The zone's boundary is listed only where a wave doubles the cell. The softest mode there has 73% of its kinetic energy on O and 20% on Si. O moves furthest.", "A mode at Γ or on the zone's boundary is too soft, beside the calculation's noise, to be sure of its frequency or that it's real, so the displacements are unsettled and may be far off, and the sums at 50 to 200 K are less sure than the rest."]}, "run_times": {"this_property": ["r²SCAN single point (32 atoms, 32 k-points): 24 s on 4 vCPUs (AMD EPYC).", "r²SCAN single point, 231 runs: from 8 s (32 atoms, 32 k-points) to 34 s (64 atoms, 16 k-points) on 16 vCPUs, summing to 64 min.", "r²SCAN DFPT permittivity and Born charges with their ground state (32 atoms, 24 k-points, further k-points of its own for the field's response): 18 s on 16 vCPUs (AMD EPYC).", "phonopy, phonon spectrum and thermal properties from given force constants (32 atoms): 10 s on 4 vCPUs (AMD EPYC).", "phonopy, phonon density of states from given force constants (32 atoms): 4 s on 4 vCPUs (AMD EPYC).", "phonopy, phonon dispersion from given force constants (32 atoms): 2 s on 4 vCPUs (AMD EPYC).", "Together these used 17 vCPU-hours."]}}